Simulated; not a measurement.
{"formula": "BeZnSi2As4", "space_group": "I-4", "property": "lattice thermal conductivity", "of": {"temperature_K": 600}, "method": {"name": "the phonons' Boltzmann equation with three-phonon, four-phonon and isotope scattering, and wave-like tunnelling between branches, on forces from r²SCAN", "program": "The DFT code, phono3py 4.13 and FourPhonon 1.3, with our own scripts for the force constants", "known_error": "In our test of r²SCAN near 300 K on 44 crystals that are bonded in three dimensions, it lay typically 13% above single crystals' measured values and 50% above polycrystals', and one in ten was off by a factor of 2."}, "notes": ["Be and Zn are ordered here on sites with like surroundings, over which a real sample may mix them at random. The conductivity is the ordered model's. Scattering by disorder is left out, so the disordered alloy's may be several times lower, above all where it mixes unlike masses.", "The conductivity is a mean over directions, for the perfect lattice as it is at 0 K, whether or not that survives to this temperature.", "The force constants were fitted to the forces in 178 randomly displaced supercells, with Born charges found by perturbation theory with r²SCAN.", "The strongest bonds set the cubic forces' share, which says little of a loosely held atom.", "The carriers' medians are weighted by the heat that each mode carries, and that of the free path needn't be the product of the other two. These medians follow whichever modes still carry the heat, so more scattering can raise them.", "Branches are counted from the lowest at each wavevector.", "The phonons' mesh has 1,210 wavevectors, and a listed mode's share of the heat is that of all its equivalent wavevectors together. The modes nearest Γ also stand for the longer waves that the mesh misses, so their shares, and those of the lowest frequencies, depend on the mesh. The four-phonon rates are sampled at random, so the lifetime and share of a mode that is scattered mostly that way can be far off.", "Tunnelling between branches is in the conductivity, and is left out of the shares of the heat and of the medians.", "The grains' walls are taken to scatter every phonon. The values by axis within one grain have the bulk crystal's tunnelling.", "Wavevectors q are in the reciprocal axes of the conventional cell.", "The remaining notes are on the crystal's structure and ground state.", "The gap in r²SCAN is typically 20 to 30% too narrow, by our tests."], "values": {"conductivity_W_per_m_K": 17, "conductivity_by_axis_W_per_m_K": {"a": 18, "b": 18, "c": 16}, "isotopically_pure_conductivity_W_per_m_K": 18, "conductivity_in_100_nm_grains_W_per_m_K": 6.8, "conductivity_by_axis_within_one_100_nm_grain_W_per_m_K": {"a": 7.2, "b": 7.2, "c": 5.9}, "frequency_below_which_heat_is_carried_in_100_nm_grains_cm-1": {"50%": 74, "90%": 156}, "percent_of_heat_by_the_lowest_three_branches_in_100_nm_grains": 69, "lattice_thermal_diffusivity_mm2_per_s": 8.8, "isochoric_heat_capacity_MJ_per_m3_K": 1.97, "heat_carriers": {"median_free_path_nm": 190, "median_speed_km_per_s": 3.0, "median_lifetime_ps": 62, "percent_of_heat_capacity_that_carries_half_the_heat": 0.79}, "frequency_below_which_heat_is_carried_cm-1": {"50%": 57, "90%": 115}, "percent_of_heat_by_frequency_cm-1": {"0 to 40": 29, "40 to 60": 28, "60 to 80": 23, "80 to 100": 7, "100 to 120": 4, "120 to 140": 3, "140 to 160": 2, "over 160": 4}, "percent_of_heat_by_branch": {"1": 36, "2": 27, "3": 23, "4": 1, "5": 2, "6": 1, "7 to 24": 8}, "modes_that_carry_the_most_heat": [{"branch": 3, "at": "q = (1/11, 0, 0)", "equivalent_wavevectors": 4, "frequency_cm-1": 30, "speed_km_per_s": 5.4, "lifetime_ps": 200, "percent_of_heat": 5.0}, {"branch": 1, "at": "q = (1/11, 0, 1/5)", "equivalent_wavevectors": 8, "frequency_cm-1": 24, "speed_km_per_s": 2.8, "lifetime_ps": 380, "percent_of_heat": 4.8}, {"branch": 3, "at": "q = (1/11, 0, 1/5)", "equivalent_wavevectors": 8, "frequency_cm-1": 49, "speed_km_per_s": 5.6, "lifetime_ps": 72, "percent_of_heat": 3.6}, {"branch": 1, "at": "q = (1/11, 1/11, 0)", "equivalent_wavevectors": 4, "frequency_cm-1": 23, "speed_km_per_s": 2.9, "lifetime_ps": 390, "percent_of_heat": 2.4}, {"branch": 3, "at": "q = (1/11, 1/11, 1/5)", "equivalent_wavevectors": 8, "frequency_cm-1": 61, "speed_km_per_s": 5.8, "lifetime_ps": 50, "percent_of_heat": 2.4}, {"branch": 3, "at": "q = (0, 0, 1/5)", "equivalent_wavevectors": 2, "frequency_cm-1": 33, "speed_km_per_s": 5.3, "lifetime_ps": 150, "percent_of_heat": 2.2}, {"branch": 2, "at": "q = (1/11, 1/11, 1/5)", "equivalent_wavevectors": 8, "frequency_cm-1": 31, "speed_km_per_s": 3.0, "lifetime_ps": 160, "percent_of_heat": 2.0}, {"branch": 2, "at": "q = (1/11, 0, 1/5)", "equivalent_wavevectors": 8, "frequency_cm-1": 32, "speed_km_per_s": 3.8, "lifetime_ps": 88, "percent_of_heat": 2.0}], "heat_capacity_weighted_anharmonic_linewidth_percent_of_frequency": 1.1, "cubic_forces_at_classical_thermal_displacements_percent_of_harmonic": 21, "four_phonon_percent_of_heat_carrying_phonons_scattering": 15, "tunnelling_percent_of_conductivity": 1}, "structure": {"cell": {"a": 5.464, "c": 10.814}, "sites": [["Be", "2a", 0, 0, 0], ["Zn", "2c", 0, 0.5, 0.25], ["Si", "2b", 0, 0, 0.5], ["Si", "2d", 0, 0.5, 0.75], ["As", "8g", 0.2374, 0.248, 0.8802]], "relaxed_in": "r²SCAN", "starting_structure": "a calculated one from the Open Quantum Materials Database"}, "ground_state": {"method": "r²SCAN", "program": "dft", "energy_above_hull_meV_per_atom": 10, "magnetic_order": "none"}, "notes_on_the_results": {"notes": ["The conductivity would be 20% higher without four-phonon scattering, and 1% lower in the relaxation-time approximation.", "Our own correction for the longest sound waves, which phono3py's mesh samples poorly, gives 13% of the conductivity.", "By the fitted force constants, the lowest optical mode at Γ is 102 cm⁻¹, moving the atoms mostly perpendicular to c, with 61% of its kinetic energy on As and 30% on Zn; and the lowest mode of the waves that double the cell, at q = (1/2, 1/2, 0), is 73 cm⁻¹, moving the atoms mostly perpendicular to c, with 54% of its kinetic energy on As and 39% on Zn.", "A separate calculation of its harmonic spectrum, by frozen waves, found no imaginary mode at its own wavevectors."]}, "run_times": {"this_property": ["Drawing of randomly displaced supercells: 2 s on 4 vCPUs (AMD EPYC).", "r²SCAN single point, 78 runs: from 8 s (40 atoms, 9 k-points) to 31 s (40 atoms, 24 k-points) on 16 vCPUs (AMD EPYC), summing to 18 min.", "r²SCAN single point, 104 runs: from 13 s (24 atoms, 9 k-points) to 41 s (32 atoms, 12 k-points) on 4 vCPUs (AMD EPYC), summing to 47 min.", "r²SCAN DFPT permittivity and Born charges with their ground state (8 atoms, 128 k-points, 432-point k-mesh for the density and further k-points of its own for the field's response): 45 s on 16 vCPUs (AMD EPYC).", "phono3py and FourPhonon, phonon Boltzmann transport with three-phonon scattering and randomly sampled four-phonon processes, after a fit of force constants to given forces (8 atoms, 1,210 three-phonon q-points): 4.0 min on 16 vCPUs (Intel Xeon).", "Together these used 9.2 vCPU-hours."]}}